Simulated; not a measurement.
{"formula": "Cu5Zn", "space_group": "Cmmm", "property": "optical response and colour of a metal", "method": {"name": "r²SCAN", "program": "dft", "known_error": "In our tests on 21 metals, its reflectance near 633 nm missed the measured one by 4 percentage points in the median, but by 19 to 28 in copper, TiN and AuAl₂, and in an earlier test by 38 in VN."}, "notes": ["The spectrum is that of independent particles, without local fields or spin–orbit coupling. The free electrons' damping isn't calculated, but taken as 0.1 eV. The transitions between bands are smeared by 0.1 eV, and their lifetimes, which would smooth peaks and dips, are left out.", "A reflectance is a flat surface's at normal incidence, and the colour is that of its mirror reflection in daylight. They and ε are means over polarisations. The film is free-standing and has that mean ε, and the sunlight is AM1.5G. The sphere is far smaller than the wavelength, and a value for a range is a mean over photon energy.", "r²SCAN puts the filled d bands of Cu too high, so any transitions from them begin too low, in a true metal by some tenths of an eV.", "The lowest plasmon is taken as the first energy at which ε₁ rises through zero with an ε₂ under 2, or under 5 if that zero is sharp. The strongest peak of energy loss can lie far higher. Over 8 eV ε₁ often grazes zero, so the plasmon can be many eV wide, and another zero could have counted. Its energy hasn't been tested against measurement."], "structure": {"cell": {"a": 3.574, "b": 10.871, "c": 3.63}, "sites": [["Cu", "2a", 0, 0, 0], ["Cu", "4i", 0, 0.3317, 0], ["Cu", "4j", 0, 0.1676, 0.5], ["Zn", "2c", 0.5, 0, 0.5]], "relaxed_in": "r²SCAN", "starting_structure": "a calculated one from the Alexandria database"}, "values": {"unscreened_plasma_energy_of_free_electrons_eV": 8.99, "least_unscreened_plasma_energy_over_polarisations_eV": 8.8, "polarisation_of_plasmon_and_onset": "none, as they are those of the mean ε", "lowest_plasmon_eV": 10.42, "interband_onset_eV": null, "reflectance_percent": {"450 nm": 57, "550 nm": 69, "633 nm": 86, "650 nm": 89}, "permittivity_at_633_nm": {"ε1": -13, "ε2": 4.0}, "interband_ε2": {"0.5 eV": 29, "0.75 eV": 7.5, "1 eV": 3.5, "1.25 eV": 2.2, "1.5 eV": 1.8, "2 eV": 3.4, "3 eV": 6.0, "5 eV": 7.0}, "plasmonic_quality_−ε1/ε2_at_633_nm": 3.3, "colour_CIELAB": {"L*": 88, "a*": 6, "b*": 12, "C*": 14}, "sunlight_absorbed_by_an_opaque_piece_percent": 17, "daylight_through_a_10_nm_film_percent": 47, "width_of_hyperbolic_range_eV": 0.0, "absorption_of_a_small_sphere_in_water_um2_per_um3": {"400 to 700 nm": 29, "700 to 1350 nm": 0.68}, "mean_interband_ε2_from_800_to_2500_nm": 6.1}, "ground_state": {"method": "r²SCAN", "program": "dft", "energy_above_hull_meV_per_atom": 3, "magnetic_order": "none"}, "notes_on_the_results": {"notes": ["The free electrons' plasma energy is 8.99 eV (8.9 along a, 8.8 along b and 9.2 along c). With the transitions between bands, the lowest plasmon lies at 10.42 eV, where the mean ε₁ rises through zero and ε₂, with the free electrons' part, is 1.7.", "Up to 8 eV, the mean ε₂ of the transitions between bands has a local peak of 7.3 at 3.9 eV. It is already over 1 at 0.3 eV, the lowest energy that is looked at, so no onset is given. A clear window, in which it stays under 1 just above the plasmon, is looked for only where the plasmon lies under 5 eV.", "At 633 nm, depending on the polarisation, it reflects 85% along a, 87% along b and 87% along c, a contrast of 2 points.", "The absorption of a small sphere of it in water has no strong, clear peak between 0.5 and 5 eV, but rises to 75 μm² per μm³ by 5 eV. The sphere's plasmon needs ε₁ near −3.5 and a small ε₂."]}, "run_times": {"this_property": ["r²SCAN single point with independent-particle optics (6 atoms, 768 k-points, 80 bands, k·p interpolation between the k-points): 88 s on 4 vCPUs (AMD EPYC)."]}}